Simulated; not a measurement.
{"formula": "Y2Ni3IrP4", "space_group": "P-4m2", "property": "Bader charges", "method": {"name": "r²SCAN, with Bader's analysis of the density", "program": "our DFT code", "known_error": "In our tests on over 100 crystals, our DFT code's and VASP's mean charges of an element differed by 0.01 e in the median, and by about 0.3 e at most, in perchlorates, where our DFT code's match a calculation with all the electrons."}, "notes": ["Sites are numbered by element in the order of the structure's list, and are given only where an element's atoms differ by 0.05 e or more.", "A Bader charge is not an oxidation state: in a salt it's usually smaller, and in an alloy it also counts how the atoms share the space.", "Our own script averages the atoms' charges, and gives any maximum of the density on a bond between two like atoms of a non-metal or metalloid to those atoms.", "Electrons between the atoms, as in an electride, count as an atom's unless the density has a maximum there.", "The values leave out spin–orbit coupling."], "caution": "The crystal's structure or ground state is in some doubt; see the notes after the results.", "structure": {"cell": {"a": 4.002, "c": 9.141}, "sites": [["Y", "2g", 0, 0.5, 0.2601], ["Ni", "1a", 0, 0, 0], ["Ni", "2g", 0, 0.5, 0.6151], ["Ir", "1b", 0.5, 0.5, 0], ["P", "1c", 0.5, 0.5, 0.5], ["P", "1d", 0, 0, 0.5], ["P", "2g", 0, 0.5, 0.861]], "relaxed_in": "r²SCAN", "starting_structure": "a calculated one from the Alexandria database"}, "values": {"mean_charges_e": {"Y": 1.77, "Ni": -0.1, "Ir": -0.76, "P": -0.63}, "charges_of_unlike_sites_e": {"Ni1": 0.06, "Ni2": -0.17}, "mean_basin_volumes_Å3": {"Y": 13.9, "Ni": 11.8, "Ir": 18.9, "P": 16.0}}, "ground_state": {"method": "r²SCAN", "program": "our DFT code", "energy_above_hull_meV_per_atom": 87, "magnetic_order": "none", "kind_of_order_is_decided_in_this_method": false}, "notes_on_the_results": {"notes": ["The remaining notes are on the crystal's structure and ground state.", "The magnetic order is undecided, since the lowest states are too close to rank with confidence."]}, "run_times": {"this_property": ["Our DFT code, r²SCAN single point with Bader charges (10 atoms, 800 k-points): 62 s on 4 vCPUs (AMD EPYC)."]}}